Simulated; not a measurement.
{"formula": "K4Au2BiAs", "space_group": "Amm2", "property": "Bader charges", "method": {"name": "r²SCAN+rVV10, with Bader's analysis of the density", "program": "our DFT code", "known_error": "In our tests on over 100 crystals, our DFT code's and VASP's mean charges of an element differed by 0.01 e in the median, and by about 0.3 e at most, in perchlorates, where our DFT code's match a calculation with all the electrons."}, "notes": ["A Bader charge is not an oxidation state: in a salt it's usually smaller, and in an alloy it also counts how the atoms share the space.", "Our own script averages the atoms' charges, and gives any maximum of the density on a bond between two like atoms of a non-metal or metalloid to those atoms.", "The values leave out spin–orbit coupling.", "The remaining notes are on the crystal's structure and ground state.", "Without spin–orbit coupling, the gap in r²SCAN+rVV10 of a compound of Pb, Bi or Po can be far wider than the real one, as it is in PbTe and Bi₂Te₃.", "With spin–orbit coupling a gap in r²SCAN+rVV10 is usually too narrow, so it needn't be nearer the real one than the gap without."], "structure": {"cell": {"a": 6.43, "b": 10.211, "c": 7.705}, "sites": [["K", "4d", 0, 0.1646, 0], ["K", "4e", 0.5, 0.178, 0.3267], ["Au", "4c", 0.2677, 0, 0.6855], ["Bi", "2a", 0, 0, 0.4093], ["As", "2b", 0.5, 0, 0.9461]], "relaxed_in": "r²SCAN+rVV10", "starting_structure": "a calculated one from the Open Quantum Materials Database"}, "values": {"mean_charges_e": {"K": 0.75, "Au": -0.63, "Bi": -0.82, "As": -0.93}, "mean_basin_volumes_Å3": {"K": 23.4, "Au": 35.3, "Bi": 49.0, "As": 39.8}}, "ground_state": {"method": "r²SCAN+rVV10", "program": "our DFT code", "energy_above_hull_meV_per_atom": 8, "magnetic_order": "none"}, "run_times": {"this_property": ["Our DFT code, r²SCAN+rVV10 single point with Bader charges (8 atoms, 144 k-points): 58 s on 4 vCPUs (Intel Xeon)."]}}